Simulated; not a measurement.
{"title": "Dissociative adsorption, on bare rutile SnO₂(110): Hf(NMe₂)₄ dissociates at its bond to NMe₂", "sort": "dissociative adsorption", "process": "Steps of this sort occur in chemical vapour and atomic layer deposition. These molecules and this surface are one of many combinations that were calculated for comparison, and need not be a working process.", "equation": "Hf(NMe₂)₄ → Hf(NMe₂)₃* + NMe₂*", "notation": "A star marks what is bound to the surface. NMe₂ is dimethylamido.", "surface": "bare rutile SnO₂(110)", "molecules": ["Hf(NMe₂)₄, tetrakis(dimethylamido)hafnium (TDMAH)"], "series": [{"series": "on several surfaces: Hf(NMe₂)₄ dissociates at its bond to NMe₂", "what_changes": "the surface", "here": "bare rutile SnO₂(110)"}, {"series": "on bare rutile SnO₂(110): M(NMe₂)₄ dissociates at its bond to NMe₂", "what_changes": "the central atom M", "here": "Hf"}, {"series": "on bare rutile SnO₂(110): HfL₄ dissociates at its bond to L", "what_changes": "the ligand L", "here": "NMe₂"}], "method": {"slab": "The slab was cut from the bulk crystal, with 4 trilayers, of which the lowest 2 are held. Its back is bare and relaxed. The cell has r²SCAN+rVV10's own lattice constants. Binding on this face changes with the number of layers. On the bare slab, split water is bound about 0.1 eV (6%) more weakly than with five or six. For this record DFT relaxed all but the 72 held atoms of the slab's 144 (Sn₄₈O₉₆), in a periodic cell of 11.71 by 11.71 Å at 70° (1.29 nm²) that is 30 Å high.", "dft": "Plane-wave PAW DFT in our DFT code, with a cutoff of 540 eV (around which the plane waves fade out), the Γ point alone, Gaussian smearing of 0.01 eV and a dipole correction. Each gas is one molecule in a box, at the same cutoff. Structures were converged on r²SCAN+rVV10's own forces, to 0.03 eV/Å unless a doubt says otherwise, by our optimiser, in which a learned potential only chooses the next point. Each energy is then a single point with a search for lower electronic states, magnetic ones included. The values in HSE06-D3(BJ), rev-vdW-DF2 and RPBE are such single points on r²SCAN+rVV10's structures, and not those methods' own minima or saddles. RPBE has no dispersion term, so can put a state that dispersion binds, as it does a large adsorbed molecule, far too high.", "search": "Paths were searched with the potential PET-MAD (PET-MAD-S 1.6, learned from r²SCAN without spin), with D3(BJ) added. From 4 choices of reacting atoms it relaxed 224 poses with the bonds half made, tried to climb from 38 of them to saddles, and drove the bonds from 20 other starts, and found 13 paths, repeats included. The choices were of these sorts: with the molecule's Hf brought to an O atom bonded to two Sn, and its N to a Sn atom bonded to five O; with the molecule's Hf brought to an O atom bonded to three Sn, and its N to a Sn atom bonded to five O, across the bond between those. A second learned potential made 178 further searches for saddles and relaxed 200 poses of the adsorbed gas. 3 of the lowest paths were then tried in DFT. The record gives one that runs downhill from the gas if there is one, and otherwise the lowest, preferring those without side reactions. Each saddle has a negative curvature in DFT, and was followed down on both sides. A lower path, or another reaction altogether, may exist. Any barrier between the gas and the path's start wasn't searched for in DFT.", "warnings": "The optimiser's points go through the program's interface for dynamics, which can warn of a trajectory's energy whenever the search jumps to an unrelated structure. A real change of electronic state at a given structure shows against its single point, and is then listed as a doubt."}, "known_errors": ["This sort of step missed our check against measurements. Against 2 measured activation energies of water's and methanol's sticking on Si(001), with zero-point terms added, r²SCAN+rVV10 was off by 0.45 eV on average (123% of their mean size), and too low in each. On the same structures the error was 0.27 eV (74%) in HSE06-D3(BJ), 0.33 eV (92%) in rev-vdW-DF2, 0.15 eV (40%) in RPBE. An apparent activation energy of sticking is only a rough measure of the saddle's energy from the gas. No precursor was checked.", "In 97 random steps of this kind, searched with one potential, a second search with twice the tries found a path more than 0.1 eV lower, or one with no barrier, in 16, where barriers averaged 0.9 eV. Three slower ones hadn't ended, and neither search can find a mechanism that wasn't among its routes.", "On our structures, mostly of non-metals, VASP's single points repeated 133 of r²SCAN+rVV10's barriers to 0.008 eV on average (1% of their mean size), and 159 reaction energies to 0.012 eV (1%). A finer k-mesh moved such values by under 0.01 eV on average (under 1%), and by 0.17 eV at most.", "Energies are electronic ones, extrapolated to no smearing, with no zero-point, thermal or entropy terms and no spin–orbit coupling. They hold for this slab and coverage, and the slab's size wasn't varied for this case."], "doubts": ["Some of these results are doubtful; see the notes after them."], "reacting_bonds": {"site_and_mechanism": "with the molecule's Hf brought to an O atom bonded to two Sn, and its N to a Sn atom bonded to five O", "bonds_to_form": ["Hf145–O143", "N156–Sn116"], "bonds_to_break": ["Hf145–N156"]}, "outcome": "One saddle was found on the path.", "values": [{"quantity": "barrier, for a later part of the step", "definition": "The energy of the saddle less that of the adsorbed complex. The path itself starts 0.72 eV above the latter, and no barrier between those two was calculated.", "eV": null, "withheld_because": ["The saddle is that of a methyl's H passing to a surface O, once Hf–N has already parted, so it's another reaction's."]}, {"quantity": "saddle's energy from the gas, for a later part of the step", "definition": "The energy of the saddle less that of the reactants apart. It's negative where the saddle lies below the gas's level.", "eV": null, "withheld_because": ["The saddle is that of a methyl's H passing to a surface O, once Hf–N has already parted, so it's another reaction's."]}, {"quantity": "reverse barrier, for a part of the step, with further reactions", "definition": "The energy of the saddle less that of the path's end. It isn't that of the equation as written, since other bonds have changed too (in the path's end, O140–H163 formed, and C157–H163 parted).", "eV": null, "withheld_because": ["The saddle is that of a methyl's H passing to a surface O, once Hf–N has already parted, so it's another reaction's."]}, {"quantity": "adsorption energy, with the surface already a radical", "definition": "The energy of the adsorbed complex less that of the reactants apart. In that state the surface already has unpaired spins, so the gas isn't merely adsorbed. Only places near the reacting sites were searched.", "eV": {"r²SCAN+rVV10": -4.63, "HSE06-D3(BJ)": -4.34, "rev-vdW-DF2": -4.11, "RPBE": -0.7}, "agreement": "The slab's 3 methods with dispersion agree on the sign, and span 0.52 eV, or 11% of r²SCAN+rVV10's value. RPBE, without dispersion, has the same sign as r²SCAN+rVV10."}, {"quantity": "reaction energy, with further reactions", "definition": "The energy of the path's end less that of the reactants apart. It's negative where the step releases energy. The product is the minimum in which this path ends, and may not be the lowest. It isn't that of the equation as written, since other bonds have changed too (in the path's end, O140–H163 formed, and C157–H163 parted).", "eV": {"HSE06-D3(BJ)": -5.22, "rev-vdW-DF2": -5.35, "RPBE": -2.75}}, {"quantity": "reaction energy to the lowest product found", "definition": "The same equation's energy, to the lowest product of a separate search over sites and conformers, which a learned potential proposed and DFT relaxed. No path to that product was calculated. This case's series take this value. Its route or site, before it relaxed: with the molecule's Hf brought to an O atom bonded to two Sn, and its N to a Sn atom bonded to five O. In it Sn116 is bonded to N156, O133, O134, O128, O127 and O104; O143 is bonded to Hf145, Sn124 and Sn125; Hf145 is bonded to N165, O143, O142, N147, N174 and O136; N156 is bonded to C155, C157 and Sn116.", "eV": {"r²SCAN+rVV10": -5.6, "HSE06-D3(BJ)": -5.66, "rev-vdW-DF2": -4.64, "RPBE": -1.15}, "agreement": "The slab's 3 methods with dispersion agree on the sign, and span 1.02 eV, or 18% of r²SCAN+rVV10's value. RPBE, without dispersion, has the same sign as r²SCAN+rVV10."}], "notes": ["No rate is given, since the barrier or the vibrations that were calculated don't support one.", "HSE06-D3(BJ)'s values are less sure, since the program warned of the saddle, the path's end and the adsorbed complex (gap may close)."], "states": {"about": "All of these are r²SCAN+rVV10's, unless a key names another method. An atom's number is its place in the cell, and a bonded neighbour is any atom within about 1.3 times the sum of the covalent radii, which at a saddle can be a mere contact. Energies count from the surface before the step, with any arriving gas far away. An imaginary wavenumber is from DFT's curvature along a direction that the optimiser's model gave, so its size is a lower limit. Stiff vibrations are the harmonic ones above 1300 cm⁻¹, of the atoms around the reacting bonds alone. Atoms' moments are Hirshfeld's. A slab's gap and edges are those of the whole thin slab at its k-points, surface states and underside included, so they aren't the material's own. Where a molecule has no bound empty level, its LUMO is a state of its box. The dipole is the whole cell's, and is positive where its positive end is on top.", "in_order": [{"state": "the surface before the step", "is": "a minimum", "bonded_neighbours_Å": {"Sn116": "O104 1.98, O127 2.05, O128 2.05, O134 2.05, O133 2.05", "O143": "Sn124 1.98, Sn125 1.98"}, "bader_charges_e": {"Sn116": 2.53, "O143": -1.22}, "gap_eV": {"r²SCAN+rVV10": 1.44, "HSE06-D3(BJ)": 2.43}, "band_edges_from_the_vacuum_eV": {"r²SCAN+rVV10": {"highest_filled": -7.84, "lowest_empty": -6.4}, "HSE06-D3(BJ)": {"highest_filled": -8.65, "lowest_empty": -6.22}}, "dipole_e_Å": -0.02}, {"state": "the arriving gas", "is": "a molecule of HfC₈H₂₄N₄", "lengths_Å": {"Hf145–N156": 2.04}, "stiff_vibrations_per_cm": [1319, 2946], "bonded_neighbours_Å": {"Hf145": "N147 2.03, N165 2.03, N174 2.04, N156 2.04", "N156": "C155 1.44, C157 1.45, Hf145 2.04"}, "bader_charges_e": {"Hf145": 2.4, "N156": -1.27}, "homo_lumo_gap_eV": {"r²SCAN+rVV10": 4.44, "HSE06-D3(BJ)": 4.79}}, {"state": "the adsorbed complex", "is": "a minimum off the path, the lowest that was found with the gas whole, which may lie at another site", "energy_eV": -4.63, "lengths_Å": {"Hf145–N156": 2.36, "Hf145–O143": 2.1, "Hf145–O144": 2.16}, "stiff_vibrations_per_cm": [1319, 3019], "bonded_neighbours_Å": {"O143": "Hf145 2.10, Sn125 2.12, Sn124 2.16", "O144": "Sn125 2.09, Sn126 2.14, Hf145 2.16", "Hf145": "O143 2.10, O144 2.16, O128 2.45, N165 2.14, N174 2.21, N147 2.35, N156 2.36", "N156": "C155 1.48, C157 1.48, Sn116 2.24, Hf145 2.36"}, "bader_charges_e": {"O143": -1.31, "O144": -1.31, "Hf145": 2.61, "N156": -1.23, "sum over the atoms from the gas": 1.0}, "moments_muB": {"cell": 0.0, "N174": 0.5, "N165": 0.26}, "gap_eV": {"r²SCAN+rVV10": 0.06, "HSE06-D3(BJ)": 0.19}, "dipole_e_Å": 1.86, "other_bonds_since_the_reactants": "Sn117–N147, O128–Hf145 and O144–Hf145 formed"}, {"state": "the path's start", "is": "a minimum", "energy_eV": -3.91, "lengths_Å": {"Hf145–O143": 2.1, "N156–Sn116": 2.19, "Hf145–N156": 2.71}, "other_bonds_since_the_reactants": "O142–Hf145 formed"}, {"state": "the saddle", "is": "a saddle", "energy_eV": -3.61, "lengths_Å": {"Hf145–O143": 2.1, "N156–Sn116": 2.17, "Hf145–N156": 3.98}, "angles_deg": {"N156–Hf145–O143": 62, "Hf145–N156–Sn116": 99}, "imaginary_wavenumber_per_cm": 900, "stiff_vibrations_per_cm": [1397], "bonded_neighbours_Å": {"Sn116": "O128 2.07, O133 2.07, O104 2.08, O127 2.08, O134 2.09, N156 2.17", "O143": "Sn124 2.08, Sn125 2.15, Hf145 2.10", "Hf145": "N165 2.03, N147 2.05, N174 2.10, O143 2.10, O142 2.32", "N156": "C157 1.39, C155 1.44, Sn116 2.17"}, "bader_charges_e": {"Sn116": 2.54, "O143": -1.33, "Hf145": 2.52, "N156": -1.14, "sum over the atoms from the gas": 0.94}, "moments_muB": {"cell": 0.0, "N156": -0.44, "C157": -0.15}, "gap_eV": {"r²SCAN+rVV10": 0.07, "HSE06-D3(BJ)": 0.18}, "dipole_e_Å": 1.46, "other_bonds_since_the_reactants": "Sn118–H178 and O142–Hf145 formed"}, {"state": "the path's end", "is": "a minimum", "lengths_Å": {"Hf145–O143": 2.14, "N156–Sn116": 2.31, "Hf145–N156": 3.92}, "stiff_vibrations_per_cm": [1737, 3793], "bonded_neighbours_Å": {"Sn116": "O104 2.05, O128 2.06, O133 2.06, O127 2.07, O134 2.07, N156 2.31", "O143": "Sn124 2.07, Sn125 2.15, Hf145 2.14", "Hf145": "N165 2.06, N174 2.06, N147 2.06, O143 2.14, O142 2.26", "N156": "C157 1.27, C155 1.46, Sn116 2.31"}, "bader_charges_e": {"Sn116": 2.53, "O143": -1.34, "Hf145": 2.52, "N156": -1.3, "sum over the atoms from the gas": 1.46}, "gap_eV": {"r²SCAN+rVV10": 0.64, "HSE06-D3(BJ)": 0.75}, "dipole_e_Å": 1.63, "other_bonds_since_the_reactants": "O140–H163 and O142–Hf145 formed, and C157–H163 parted"}]}, "structures": {"about": "Positions in Å of the reacting groups and the atoms that hold them, with the vacuum along +z. The slab is periodic in its plane, so two bonded atoms may be printed a cell apart. The minima and saddles are r²SCAN+rVV10's.", "the path's start": "O104 12.41 4.58 15.46; Sn116 12.34 4.62 17.62; Sn118 5.93 8.25 17.34; Sn124 9.15 6.42 17.37; Sn125 11.84 8.28 17.63; O127 10.28 4.69 17.35; O128 13.01 6.59 17.49; O133 11.77 2.61 17.57; O134 14.45 4.50 17.65; O140 14.33 1.85 18.89; O142 8.08 5.54 18.83; O143 10.45 7.22 18.79; Hf145 9.73 6.24 20.50; C146 11.11 6.43 23.29; N147 10.91 7.00 21.98; C148 11.70 8.21 21.84; H149 12.18 6.29 23.50; H150 10.72 7.09 24.08; H151 10.62 5.46 23.38; H152 11.37 8.99 22.54; H153 11.66 8.62 20.82; H154 12.76 8.02 22.05; C155 13.08 5.54 20.37; N156 11.93 4.84 19.76; C157 11.85 3.52 20.43; H158 14.03 5.02 20.17; H159 13.14 6.57 20.02; H160 12.95 5.57 21.46; H161 11.04 2.91 20.03; H162 11.65 3.68 21.50; H163 12.78 2.94 20.33; C164 8.15 5.00 22.74; N165 8.81 4.70 21.49; C166 8.42 3.40 21.00; H167 8.36 6.03 23.06; H168 8.47 4.33 23.55; H169 7.06 4.90 22.65; H170 8.87 3.20 20.02; H171 8.73 2.59 21.68; H172 7.33 3.33 20.87; C173 6.85 7.62 20.63; N174 8.26 7.83 20.71; C175 8.61 9.19 20.63; H176 6.58 6.57 20.74; H177 6.28 8.25 21.32; H178 6.46 7.92 19.60; H179 9.64 9.38 20.91; H180 8.54 9.57 19.54; H181 7.92 9.86 21.16", "the saddle": "O104 12.40 4.59 15.43; Sn116 12.40 4.58 17.51; Sn118 5.93 8.25 17.35; Sn124 9.16 6.40 17.40; Sn125 11.82 8.26 17.69; O127 10.32 4.68 17.51; O128 12.99 6.56 17.54; O133 11.79 2.60 17.54; O134 14.48 4.47 17.50; O140 14.29 1.89 18.90; O142 7.99 5.64 18.87; O143 10.38 7.19 18.88; Hf145 9.26 6.60 20.56; C146 11.09 6.67 23.12; N147 10.67 7.28 21.88; C148 11.40 8.51 21.66; H149 12.18 6.53 23.15; H150 10.83 7.31 23.99; H151 10.62 5.70 23.26; H152 11.21 9.24 22.46; H153 11.14 8.98 20.71; H154 12.49 8.34 21.63; C155 13.31 5.58 20.31; N156 12.55 4.54 19.67; C157 12.55 3.31 20.31; H158 14.38 5.54 19.98; H159 12.93 6.57 20.07; H160 13.31 5.45 21.39; H161 11.72 2.66 20.05; H162 12.69 3.37 21.40; H163 13.48 2.64 19.83; C164 8.08 4.91 22.77; N165 8.81 4.86 21.52; C166 8.90 3.52 21.00; H167 7.98 5.95 23.12; H168 8.58 4.35 23.57; H169 7.07 4.50 22.66; H170 9.49 3.53 20.07; H171 9.40 2.84 21.70; H172 7.91 3.11 20.75; C173 6.43 7.83 20.56; N174 7.79 8.07 20.83; C175 8.12 9.47 20.86; H176 6.18 6.77 20.56; H177 5.74 8.39 21.20; H178 6.13 8.21 19.52; H179 9.08 9.65 21.35; H180 8.19 9.90 19.83; H181 7.34 10.07 21.36", "the path's end": "O104 12.41 4.58 15.42; Sn116 12.41 4.58 17.47; Sn118 5.93 8.26 17.36; Sn124 9.17 6.40 17.41; Sn125 11.80 8.25 17.72; O127 10.34 4.68 17.54; O128 12.99 6.55 17.59; O133 11.82 2.61 17.63; O134 14.47 4.46 17.60; O140 14.28 1.92 18.95; O142 8.01 5.63 18.90; O143 10.35 7.20 18.91; Hf145 9.15 6.62 20.58; C146 11.06 6.57 23.13; N147 10.63 7.18 21.90; C148 11.34 8.44 21.69; H149 12.16 6.46 23.17; H150 10.79 7.18 24.01; H151 10.61 5.59 23.26; H152 11.15 9.15 22.51; H153 11.05 8.92 20.75; H154 12.43 8.29 21.64; C155 13.39 5.52 20.43; N156 12.43 4.65 19.77; C157 11.63 3.97 20.48; H158 14.40 5.22 20.13; H159 13.22 6.56 20.12; H160 13.30 5.45 21.52; H161 10.93 3.29 20.01; H162 11.63 4.04 21.57; H163 14.61 1.44 19.72; C164 8.05 5.17 22.95; N165 8.57 4.94 21.61; C166 8.31 3.59 21.19; H167 8.19 6.21 23.25; H168 8.55 4.54 23.70; H169 6.97 4.95 23.00; H170 8.63 3.44 20.15; H171 8.82 2.84 21.82; H172 7.23 3.35 21.21; C173 6.35 7.82 20.59; N174 7.72 8.08 20.89; C175 7.94 9.45 21.29; H176 6.17 6.77 20.37; H177 5.67 8.15 21.39; H178 6.00 8.42 19.70; H179 8.98 9.62 21.55; H180 7.67 10.15 20.47; H181 7.32 9.73 22.15"}, "notes_on_the_results": {"doubts": ["The path's start lies 0.72 eV above the adsorbed complex. No path up to it was converged, so a higher saddle may lie there. Or a much easier way may start from that complex.", "At the path's start Hf145–N156 parted already. No saddle was located for that, and one may lie higher.", "In the adsorbed complex the surface's own atoms have moments of 0.8 μB in all, where they had almost none. So an electron has already passed, or a bond has opened, and any value that counts from that state isn't from the unreacted gas.", "By the path's end, O140–H163 formed, and C157–H163 parted too. The equation doesn't show that, and the energies include it.", "The single point of the saddle, whose energy is the one used, lies 0.24 eV below the run that made its structure, so the two are probably in different electronic states."]}, "run_times": ["search for the step's paths with the learned potential PET-MAD and D3(BJ) (181 atoms): 6,656 s on 16 vCPUs (Intel Xeon).", "first guesses at the step's saddles with the learned potential PET-MAD and D3(BJ) (181 atoms): 689 s on 16 vCPUs (Intel Xeon).", "searches for saddles and their ends with a learned potential, and not DFT, 3 runs (181 atoms): 33 to 650 s each on one shared H100.", "turning groups about their bonds, with no energies: 3 s on 4 vCPUs (AMD EPYC).", "relaxations with a learned potential, and not DFT, 2 runs (181 atoms): 75 to 110 s each on one shared H100.", "checks of the proposed structures with the learned potential PET-MAD and D3(BJ), 2 runs (181 atoms): 32 to 475 s each on 8 vCPUs (AMD EPYC).", "r²SCAN+rVV10 relaxation in our DFT code, with the learned potential PET-MAD choosing the steps, 11 runs (144 to 181 atoms): 82 to 4,065 s each on 16 vCPUs (AMD EPYC, Intel Xeon).", "r²SCAN+rVV10 single point in our DFT code, with a search for lower electronic states, 17 runs (144 to 181 atoms): 78 to 1,270 s each on 16 vCPUs (AMD EPYC, AMD EPYC 9755, Intel Xeon, Intel Xeon 6975P-C).", "r²SCAN+rVV10 relaxation of a molecule in our DFT code, with the learned potential PET-MAD choosing the steps (37 atoms): 97 s on 16 vCPUs (AMD EPYC).", "r²SCAN+rVV10 single point of a molecule in our DFT code, with a search for lower electronic states (37 atoms): 53 s on 16 vCPUs (AMD EPYC).", "r²SCAN+rVV10 search for saddles and their ends in our DFT code, with the learned potential PET-MAD choosing the steps, 2 runs (181 atoms): 8,736 to 42,943 s each on 16 vCPUs (AMD EPYC, Intel Xeon).", "search for the lowest product with the learned potential PET-MAD and D3(BJ) (181 atoms): 1,679 s on 16 vCPUs (AMD EPYC).", "rev-vdW-DF2 single point in our DFT code, with a search for lower electronic states, 2 runs (144 to 181 atoms): 65 to 244 s each on 16 vCPUs (AMD EPYC).", "RPBE single point in our DFT code, with a search for lower electronic states, 2 runs (144 to 181 atoms): 36 to 198 s each on 16 vCPUs (AMD EPYC).", "HSE06-D3(BJ) single point in our DFT code, with a search for lower electronic states (181 atoms): 20 s on one H100.", "rev-vdW-DF2 single point of a molecule in our DFT code, with a search for lower electronic states (37 atoms): 39 s on 16 vCPUs (AMD EPYC).", "RPBE single point of a molecule in our DFT code, with a search for lower electronic states (37 atoms): 22 s on 16 vCPUs (AMD EPYC).", "HSE06-D3(BJ) single point of a molecule in our DFT code, with a search for lower electronic states (37 atoms): 14 s on one H200.", "HSE06-D3(BJ) single point in our DFT code, with a search for lower electronic states (144 atoms): 14 s on one H200.", "rev-vdW-DF2 single points on 3 structures in our DFT code, with a search for lower electronic states (181 atoms): 698 s on 16 vCPUs (AMD EPYC 9755).", "RPBE single points on 3 structures in our DFT code, with a search for lower electronic states (181 atoms): 267 s on 16 vCPUs (AMD EPYC).", "HSE06-D3(BJ) single points on 3 structures in our DFT code, with a search for lower electronic states (181 atoms): 124 s on one H100.", "r²SCAN+rVV10 force constants by finite differences in our DFT code, 5 runs (37 to 181 atoms): 466 to 15,558 s each on 16 vCPUs (AMD EPYC, Intel Xeon)."]}